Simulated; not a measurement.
{"formula": "Sr4SbPO", "space_group": "I4mm", "property": "electric field gradients and quadrupole couplings", "method": {"name": "r²SCAN+rVV10", "program": "dft", "known_error": "In our tests on 74 crystals, 83 quadrupole couplings of various elements lay typically 10% from the measured ones, and within 25% four times in five, though small ones can be far off."}, "notes": ["The gradients are for atoms at rest. Vzz is the tensor's principal value of largest size. A coupling is the size of eQVzz/h, for the isotope's tabulated quadrupole moment Q (Stone, IAEA, INDC(NDS)-0833, 2021). A site's number counts its element's sites in the structure's order.", "Spin–orbit coupling is left out, which can move the gradients at and beside Sb. In our tests it moved some heavy elements' by next to nothing, and Bi's in Bi₂Se₃ by over half.", "The remaining notes are on the crystal's structure and ground state.", "The gap in r²SCAN+rVV10 is typically 20 to 30% too narrow, by our tests.", "With spin–orbit coupling a gap in r²SCAN+rVV10 is usually too narrow, so it needn't be nearer the real one than the gap without."], "structure": {"cell": {"a": 4.847, "c": 16.954}, "sites": [["Sr", "2a", 0, 0, 0], ["Sr", "2a", 0, 0, 0.3536], ["Sr", "4b", 0, 0.5, 0.1599], ["Sb", "2a", 0, 0, 0.8045], ["P", "2a", 0, 0, 0.5336], ["O", "2a", 0, 0, 0.1452]], "relaxed_in": "r²SCAN+rVV10", "starting_structure": "a calculated one from the Open Quantum Materials Database"}, "values": {"sites": {"Sr1": {"Vzz_1e21_V_per_m2": -9.29, "asymmetry": 0.0, "isotope": "87Sr", "quadrupole_coupling_size_MHz": 68.5, "highest_NQR_line_MHz": 11.4}, "Sr2": {"Vzz_1e21_V_per_m2": 0.52, "asymmetry": 0.0, "isotope": "87Sr", "quadrupole_coupling_size_MHz": 3.8, "highest_NQR_line_MHz": 0.634}, "Sr3": {"Vzz_1e21_V_per_m2": -12.0, "asymmetry": 0.21, "isotope": "87Sr", "quadrupole_coupling_size_MHz": 88.6, "highest_NQR_line_MHz": 14.7}, "Sb": {"Vzz_1e21_V_per_m2": -3.51, "asymmetry": 0.0, "Vzz_axis": "along c (towards a neighbouring Sr)", "isotope": "121Sb", "quadrupole_coupling_size_MHz": 46.1, "highest_NQR_line_MHz": 13.8}, "P": {"Vzz_1e21_V_per_m2": -1.65, "asymmetry": 0.0}, "O": {"Vzz_1e21_V_per_m2": 2.78, "asymmetry": 0.0, "isotope": "17O", "quadrupole_coupling_size_MHz": 1.72, "highest_NQR_line_MHz": 0.517}}}, "ground_state": {"method": "r²SCAN+rVV10", "program": "dft", "energy_above_hull_meV_per_atom": 2, "magnetic_order": "none"}, "notes_on_the_results": {"notes": ["By Löwdin's projections, Sb's p orbital along the axis of Vzz holds 1.36 electrons, and the two across it 1.35 each on average. These counts move charge from anions to cations, so they compare only between sites with like neighbours, and to about 0.03 electron. In our tests an imbalance of under 0.2 electron followed the gradient poorly."]}, "run_times": {"this_property": ["r²SCAN+rVV10 single point with electric field gradients (7 atoms, 243 k-points): 13 s on 4 vCPUs (AMD EPYC).", "r²SCAN+rVV10 single point (7 atoms, 243 k-points): 19 s on 4 vCPUs (AMD EPYC).", "Together these used 2.1 vCPU-minutes."]}}